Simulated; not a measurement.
{"material": "amorphous Mg₀.₆Al₀.₄O₀.₇₃N₀.₃₁ on GaN", "family": "amorphous insulators on GaN and silicon carbide", "design": {"channel": "GaN", "host": "Mg", "guest": "Al", "share": 0.4, "nitrogen": 0.3}, "what": "one periodic stack of amorphous Mg₀.₆Al₀.₄O₀.₇₃N₀.₃₁ and GaN(0001), with two interfaces", "formula": "Al28Ga120Mg42H18N144O57", "method": "Quenched from the melt with the learned potential PET-MAD, and partly relaxed in r²SCAN with the channel's inner planes held. The barriers use this stack's line-up, HSE06 edges for the channel, and dielectric-dependent PBE0 edges for the vibrating glass. The channel is two mirrored halves, whose backs are capped with hydrogen and face each other across a gap.", "check_against_measurements": {"summary": "Barriers for holes were compared with 18 photoemission values from three groups, mostly of simple oxides on GaN. A change of insulator within one group's values was 0.63 eV off, against 1.03 eV for predicting no change, but among the metal oxides alone it was hardly better than predicting no change. Barriers for electrons failed the same check (1.6 eV off, no better than no change), and oxynitrides, the interface's own dipole and the other properties are unchecked.", "properties": {"barrier for holes": {"bar": "missed, with an error in a change of 0.63 eV, where 0.5 was allowed and predicting no change gives 1.03", "least_change_taken_as_resolved": "0.65 eV"}}, "failed": {"barrier for electrons": "an error in a change of 1.63 eV, against a bar of 0.50 and 1.60 for predicting no change"}}, "known_limit": "Against 12 measured cases on GaN and SiC, ten of this method's conduction edges were within about 0.8 eV, as often high as low. MgO's was about 3 eV too low, and that of an oxide of Al and Ti 1.5 eV too high. So a change in the barrier for electrons between insulators was no better than predicting none.", "caveats": ["By our own rule, a cell is partly crystallised if its cations' strongest Bragg peak is over half a perfect crystal's. Glassy ones have 0.15 to 0.4 of it, and some lie between.", "The hybrid's gaps of these glasses can miss those of real films by about 2 eV either way. Silica's is 9.9 eV against a measured 8.9 (Afanas'ev and Stesmans, 2000), and MgO's barriers on GaN are 2.3 eV for holes and 0.1 for electrons, against a measured 1.2 and 2.8 (Supardan and colleagues, 2019)."], "why_null": "On GaN, this method put the conduction edge about 3 eV too low for MgO, and 1.5 eV too high for an oxide of Al and Ti, so it gives no barrier for electrons for insulators like those.", "against_photoemission": "This very pair wasn't compared. In the check's MgO on GaN, the insulator's conduction edge over the channel's valence edge is 2.91 eV below one group's measured value, and the barrier for holes is 1.12 eV above one group's measured value. Nitrogen moves the valence edge, and this design may miss by another amount.", "quench_ps": 13.8, "partly_crystallised": false, "strongest_bragg_peak_of_the_cations": 0.352, "barriers_ev": {"electrons": null, "holes": 0.563}, "r2scan_gap_at_one_k_point_ev": 1.702, "largest_force_left_ev_angstrom": 0.076, "structure_from_learned_potential": {"lattice_angstrom": [[9.567, 5.524, 0.0], [-9.567, 5.524, 0.0], [0.0, 0.0, 47.87]], "sites_fractional": [["Ga", 0.0034, 0.5043, 0.5834], ["Ga", 0.1683, 0.8398, 0.5861], ["Ga", 0.0062, 0.0089, 0.5909], ["Ga", 0.1726, 0.3388, 0.5875], ["Ga", 0.3384, 0.6747, 0.5854], ["Ga", 0.334, 0.174, 0.5894], ["Ga", 0.5007, 0.5059, 0.5847], ["Ga", 0.6706, 0.8398, 0.5846], ["Ga", 0.4994, 0.0046, 0.5849], ["Ga", 0.6664, 0.3379, 0.5837], ["Ga", 0.8342, 0.6765, 0.5841], ["Ga", 0.8313, 0.1666, 0.5845], ["N", 0.1691, 0.6702, 0.5734], ["N", 0.3334, 0.0064, 0.5723], ["N", 0.1682, 0.1726, 0.5734], ["N", 0.3346, 0.5063, 0.5724], ["N", 0.5027, 0.8376, 0.5716], ["N", 0.5006, 0.3397, 0.5724], ["N", 0.6659, 0.6712, 0.5718], ["N", 0.838, 0.0042, 0.5728], ["N", 0.6683, 0.1718, 0.5716], ["N", 0.8382, 0.5071, 0.573], ["N", 0.0022, 0.8407, 0.5728], ["N", 0.0016, 0.3371, 0.5735], ["Ga", 0.1678, 0.6682, 0.5316], ["Ga", 0.3333, 0.0017, 0.5321], ["Ga", 0.1667, 0.1664, 0.533], ["Ga", 0.333, 0.5001, 0.5317], ["Ga", 0.5005, 0.834, 0.5313], ["Ga", 0.4983, 0.3328, 0.5318], ["Ga", 0.6661, 0.667, 0.5312], ["Ga", 0.8354, 0.0003, 0.5321], ["Ga", 0.6666, 0.1666, 0.5312], ["Ga", 0.8337, 0.5009, 0.5313], ["Ga", 0.0011, 0.8359, 0.5323], ["Ga", 0.0009, 0.3332, 0.5318], ["N", 0.0, 0.5, 0.5185], ["N", 0.1667, 0.8333, 0.5185], ["N", 0.0, 0.0, 0.5185], ["N", 0.1667, 0.3333, 0.5185], ["N", 0.3333, 0.6667, 0.5185], ["N", 0.3333, 0.1667, 0.5185], ["N", 0.5, 0.5, 0.5185], ["N", 0.6667, 0.8333, 0.5185], ["N", 0.5, 0.0, 0.5185], ["N", 0.6667, 0.3333, 0.5185], ["N", 0.8333, 0.6667, 0.5185], ["N", 0.8333, 0.1667, 0.5185], ["Ga", 0.0, 0.5, 0.4776], ["Ga", 0.1667, 0.8333, 0.4776], ["Ga", 0.0, 0.0, 0.4776], ["Ga", 0.1667, 0.3333, 0.4776], ["Ga", 0.3333, 0.6667, 0.4776], ["Ga", 0.3333, 0.1667, 0.4776], ["Ga", 0.5, 0.5, 0.4776], ["Ga", 0.6667, 0.8333, 0.4776], ["Ga", 0.5, 0.0, 0.4776], ["Ga", 0.6667, 0.3333, 0.4776], ["Ga", 0.8333, 0.6667, 0.4776], ["Ga", 0.8333, 0.1667, 0.4776], ["N", 0.1667, 0.6667, 0.4642], ["N", 0.3333, 1.0, 0.4642], ["N", 0.1667, 0.1667, 0.4642], ["N", 0.3333, 0.5, 0.4642], ["N", 0.5, 0.8333, 0.4642], ["N", 0.5, 0.3333, 0.4642], ["N", 0.6667, 0.6667, 0.4642], ["N", 0.8333, 1.0, 0.4642], ["N", 0.6667, 0.1667, 0.4642], ["N", 0.8333, 0.5, 0.4642], ["N", 0.0, 0.8333, 0.4642], ["N", 1.0, 0.3333, 0.4642], ["Ga", 0.1667, 0.6667, 0.4234], ["Ga", 0.3333, 1.0, 0.4234], ["Ga", 0.1667, 0.1667, 0.4234], ["Ga", 0.3333, 0.5, 0.4234], ["Ga", 0.5, 0.8333, 0.4234], ["Ga", 0.5, 0.3333, 0.4234], ["Ga", 0.6667, 0.6667, 0.4234], ["Ga", 0.8333, 1.0, 0.4234], ["Ga", 0.6667, 0.1667, 0.4234], ["Ga", 0.8333, 0.5, 0.4234], ["Ga", 0.0, 0.8333, 0.4234], ["Ga", 1.0, 0.3333, 0.4234], ["N", 0.0, 0.5, 0.41], ["N", 0.1667, 0.8333, 0.41], ["N", 0.0, 0.0, 0.41], ["N", 0.1667, 0.3333, 0.41], ["N", 0.3333, 0.6667, 0.41], ["N", 0.3333, 0.1667, 0.41], ["N", 0.5, 0.5, 0.41], ["N", 0.6667, 0.8333, 0.41], ["N", 0.5, 0.0, 0.41], ["N", 0.6667, 0.3333, 0.41], ["N", 0.8333, 0.6667, 0.41], ["N", 0.8333, 0.1667, 0.41], ["Ga", 0.0, 0.5, 0.3691], ["Ga", 0.1667, 0.8333, 0.3691], ["Ga", 0.0, 0.0, 0.3691], ["Ga", 0.1667, 0.3333, 0.3691], ["Ga", 0.3333, 0.6667, 0.3691], ["Ga", 0.3333, 0.1667, 0.3691], ["Ga", 0.5, 0.5, 0.3691], ["Ga", 0.6667, 0.8333, 0.3691], ["Ga", 0.5, 0.0, 0.3691], ["Ga", 0.6667, 0.3333, 0.3691], ["Ga", 0.8333, 0.6667, 0.3691], ["Ga", 0.8333, 0.1667, 0.3691], ["N", 0.1667, 0.6667, 0.3557], ["N", 0.3333, 1.0, 0.3557], ["N", 0.1667, 0.1667, 0.3557], ["N", 0.3333, 0.5, 0.3557], ["N", 0.5, 0.8333, 0.3557], ["N", 0.5, 0.3333, 0.3557], ["N", 0.6667, 0.6667, 0.3557], ["N", 0.8333, 1.0, 0.3557], ["N", 0.6667, 0.1667, 0.3557], ["N", 0.8333, 0.5, 0.3557], ["N", 0.0, 0.8333, 0.3557], ["N", 1.0, 0.3333, 0.3557], ["H", 0.3333, 1.0, 0.3344], ["H", 0.1667, 0.1667, 0.3344], ["H", 0.3333, 0.5, 0.3344], ["H", 0.5, 0.8333, 0.3344], ["H", 0.6667, 0.6667, 0.3344], ["H", 0.6667, 0.1667, 0.3344], ["H", 0.8333, 0.5, 0.3344], ["H", 0.0, 0.8333, 0.3344], ["H", 1.0, 0.3333, 0.3344], ["Ga", 0.0039, 0.5001, 0.0049], ["Ga", 0.1645, 0.8241, 0.9992], ["Ga", 0.9942, 0.9956, 0.9971], ["Ga", 0.1676, 0.3318, 0.0016], ["Ga", 0.3341, 0.6639, 0.0008], ["Ga", 0.3276, 0.1589, 0.0017], ["Ga", 0.4951, 0.4941, 0.9986], ["Ga", 0.6654, 0.8379, 0.9997], ["Ga", 0.4978, 0.0005, 0.9987], ["Ga", 0.6646, 0.3301, 0.0036], ["Ga", 0.8368, 0.6695, 0.0027], ["Ga", 0.8348, 0.1687, 0.9963], ["N", 0.1708, 0.6648, 0.0155], ["N", 0.3312, 0.9949, 0.0134], ["N", 0.162, 0.1618, 0.0133], ["N", 0.3333, 0.4979, 0.0141], ["N", 0.4988, 0.8346, 0.0127], ["N", 0.4955, 0.3281, 0.0139], ["N", 0.6658, 0.6677, 0.0123], ["N", 0.8323, 0.0013, 0.0125], ["N", 0.6662, 0.1631, 0.0132], ["N", 0.8323, 0.5001, 0.0147], ["N", 0.0018, 0.8352, 0.0135], ["N", 0.9997, 0.3294, 0.014], ["Ga", 0.1682, 0.6677, 0.0553], ["Ga", 0.3335, 0.999, 0.0541], ["Ga", 0.1654, 0.1653, 0.0542], ["Ga", 0.3334, 0.4999, 0.0545], ["Ga", 0.5001, 0.834, 0.054], ["Ga", 0.4988, 0.333, 0.0546], ["Ga", 0.6659, 0.667, 0.0538], ["Ga", 0.834, 0.0007, 0.0533], ["Ga", 0.6671, 0.1649, 0.054], ["Ga", 0.8331, 0.5003, 0.0555], ["Ga", 0.0013, 0.835, 0.0541], ["Ga", 0.9993, 0.3312, 0.0546], ["N", 0.0, 0.5, 0.0676], ["N", 0.1667, 0.8333, 0.0676], ["N", 0.0, 0.0, 0.0676], ["N", 0.1667, 0.3333, 0.0676], ["N", 0.3333, 0.6667, 0.0676], ["N", 0.3333, 0.1667, 0.0676], ["N", 0.5, 0.5, 0.0676], ["N", 0.6667, 0.8333, 0.0676], ["N", 0.5, 0.0, 0.0676], ["N", 0.6667, 0.3333, 0.0676], ["N", 0.8333, 0.6667, 0.0676], ["N", 0.8333, 0.1667, 0.0676], ["Ga", 0.0, 0.5, 0.1085], ["Ga", 0.1667, 0.8333, 0.1085], ["Ga", 0.0, 0.0, 0.1085], ["Ga", 0.1667, 0.3333, 0.1085], ["Ga", 0.3333, 0.6667, 0.1085], ["Ga", 0.3333, 0.1667, 0.1085], ["Ga", 0.5, 0.5, 0.1085], ["Ga", 0.6667, 0.8333, 0.1085], ["Ga", 0.5, 0.0, 0.1085], ["Ga", 0.6667, 0.3333, 0.1085], ["Ga", 0.8333, 0.6667, 0.1085], ["Ga", 0.8333, 0.1667, 0.1085], ["N", 0.1667, 0.6667, 0.1219], ["N", 0.3333, 1.0, 0.1219], ["N", 0.1667, 0.1667, 0.1219], ["N", 0.3333, 0.5, 0.1219], ["N", 0.5, 0.8333, 0.1219], ["N", 0.5, 0.3333, 0.1219], ["N", 0.6667, 0.6667, 0.1219], ["N", 0.8333, 1.0, 0.1219], ["N", 0.6667, 0.1667, 0.1219], ["N", 0.8333, 0.5, 0.1219], ["N", 0.0, 0.8333, 0.1219], ["N", 1.0, 0.3333, 0.1219], ["Ga", 0.1667, 0.6667, 0.1628], ["Ga", 0.3333, 1.0, 0.1628], ["Ga", 0.1667, 0.1667, 0.1628], ["Ga", 0.3333, 0.5, 0.1628], ["Ga", 0.5, 0.8333, 0.1628], ["Ga", 0.5, 0.3333, 0.1628], ["Ga", 0.6667, 0.6667, 0.1628], ["Ga", 0.8333, 1.0, 0.1628], ["Ga", 0.6667, 0.1667, 0.1628], ["Ga", 0.8333, 0.5, 0.1628], ["Ga", 0.0, 0.8333, 0.1628], ["Ga", 1.0, 0.3333, 0.1628], ["N", 0.0, 0.5, 0.1761], ["N", 0.1667, 0.8333, 0.1761], ["N", 0.0, 0.0, 0.1761], ["N", 0.1667, 0.3333, 0.1761], ["N", 0.3333, 0.6667, 0.1761], ["N", 0.3333, 0.1667, 0.1761], ["N", 0.5, 0.5, 0.1761], ["N", 0.6667, 0.8333, 0.1761], ["N", 0.5, 0.0, 0.1761], ["N", 0.6667, 0.3333, 0.1761], ["N", 0.8333, 0.6667, 0.1761], ["N", 0.8333, 0.1667, 0.1761], ["Ga", 0.0, 0.5, 0.217], ["Ga", 0.1667, 0.8333, 0.217], ["Ga", 0.0, 0.0, 0.217], ["Ga", 0.1667, 0.3333, 0.217], ["Ga", 0.3333, 0.6667, 0.217], ["Ga", 0.3333, 0.1667, 0.217], ["Ga", 0.5, 0.5, 0.217], ["Ga", 0.6667, 0.8333, 0.217], ["Ga", 0.5, 0.0, 0.217], ["Ga", 0.6667, 0.3333, 0.217], ["Ga", 0.8333, 0.6667, 0.217], ["Ga", 0.8333, 0.1667, 0.217], ["N", 0.1667, 0.6667, 0.2304], ["N", 0.3333, 1.0, 0.2304], ["N", 0.1667, 0.1667, 0.2304], ["N", 0.3333, 0.5, 0.2304], ["N", 0.5, 0.8333, 0.2304], ["N", 0.5, 0.3333, 0.2304], ["N", 0.6667, 0.6667, 0.2304], ["N", 0.8333, 1.0, 0.2304], ["N", 0.6667, 0.1667, 0.2304], ["N", 0.8333, 0.5, 0.2304], ["N", 0.0, 0.8333, 0.2304], ["N", 1.0, 0.3333, 0.2304], ["H", 0.3333, 1.0, 0.2517], ["H", 0.1667, 0.1667, 0.2517], ["H", 0.3333, 0.5, 0.2517], ["H", 0.5, 0.8333, 0.2517], ["H", 0.6667, 0.6667, 0.2517], ["H", 0.6667, 0.1667, 0.2517], ["H", 0.8333, 0.5, 0.2517], ["H", 0.0, 0.8333, 0.2517], ["H", 1.0, 0.3333, 0.2517], ["N", 0.9806, 0.0145, 0.8682], ["O", 0.9639, 0.6708, 0.6657], ["Al", 0.6827, 0.9696, 0.8722], ["Al", 0.0151, 0.5498, 0.6727], ["Al", 0.79, 0.8517, 0.7125], ["O", 0.8341, 0.1759, 0.624], ["N", 0.9558, 0.6073, 0.7587], ["Al", 0.5718, 0.6664, 0.7567], ["O", 0.0268, 0.3474, 0.8694], ["Al", 0.772, 0.5546, 0.7458], ["Mg", 0.4553, 0.1483, 0.8761], ["O", 0.3704, 0.6864, 0.6254], ["Mg", 0.3121, 0.5378, 0.7879], ["O", 0.1693, 0.8367, 0.6242], ["Al", 0.1474, 0.5934, 0.8368], ["N", 0.1442, 0.9083, 0.9066], ["O", 0.4493, 0.8835, 0.818], ["O", 0.8146, 0.4551, 0.8646], ["O", 0.3802, 0.9094, 0.7029], ["Al", 0.2275, 0.818, 0.8905], ["O", 0.6773, 0.3842, 0.7307], ["Al", 0.4764, 0.7351, 0.8261], ["Al", 0.5614, 0.4592, 0.7955], ["Mg", 0.8208, 0.5153, 0.6388], ["N", 0.9973, 0.9996, 0.9569], ["O", 0.322, 0.7975, 0.9184], ["Al", 0.5173, 0.8545, 0.6361], ["N", 0.3102, 0.215, 0.8606], ["Mg", 0.1656, 0.3818, 0.6897], ["N", 0.3013, 0.5702, 0.8341], ["N", 0.0078, 0.0083, 0.6299], ["N", 0.4969, 0.4909, 0.96], ["N", 0.4924, 0.7222, 0.7854], ["Mg", 0.3594, 0.7243, 0.6897], ["O", 0.9127, 0.1469, 0.7691], ["Mg", 0.9787, 0.4971, 0.8927], ["O", 0.6029, 0.043, 0.776], ["Mg", 0.2183, 0.1179, 0.715], ["Mg", 0.04, 0.0775, 0.7843], ["N", 0.839, 0.1827, 0.9572], ["O", 0.664, 0.8406, 0.6244], ["Al", 0.5541, 0.0239, 0.6933], ["O", 0.1286, 0.4887, 0.7723], ["Al", 0.1973, 0.671, 0.9444], ["Mg", 0.2738, 0.3648, 0.8343], ["O", 0.6039, 0.1875, 0.676], ["N", 0.3449, 0.1835, 0.6283], ["Al", 0.3403, 0.5205, 0.6383], ["O", 0.0347, 0.3326, 0.7226], ["O", 0.838, 0.6575, 0.9614], ["Al", 0.9702, 0.1667, 0.8529], ["O", 0.2606, 0.267, 0.6881], ["O", 0.5495, 0.8846, 0.6724], ["Mg", 0.1773, 0.8736, 0.7902], ["N", 0.6148, 0.8013, 0.854], ["O", 0.9808, 0.4464, 0.8172], ["Mg", 0.5391, 0.6264, 0.8776], ["Mg", 0.4394, 0.2356, 0.8223], ["Al", 0.842, 0.4988, 0.9547], ["O", 0.8992, 0.0345, 0.7184], ["Mg", 0.2177, 0.5012, 0.8849], ["N", 0.1613, 0.7996, 0.9612], ["O", 0.3141, 0.1522, 0.9617], ["O", 0.6684, 0.9704, 0.9088], ["Mg", 0.5137, 0.3535, 0.641], ["Mg", 0.6633, 0.676, 0.6438], ["O", 0.8497, 0.7075, 0.8291], ["O", 0.4979, 0.0124, 0.9586], ["Al", 0.0423, 0.5732, 0.7878], ["O", 0.1375, 0.915, 0.722], ["N", 0.6328, 0.477, 0.6744], ["Al", 0.1251, 0.0477, 0.8916], ["O", 0.8175, 0.6738, 0.6225], ["Mg", 0.5751, 0.1982, 0.7528], ["Mg", 0.4523, 0.4541, 0.6972], ["Mg", 0.6668, 0.6655, 0.9543], ["N", 0.5043, 0.9984, 0.6236], ["Al", 0.1611, 0.1613, 0.95], ["Al", 0.3619, 0.3136, 0.8945], ["Mg", 0.0161, 0.3552, 0.9472], ["Mg", 0.6684, 0.1787, 0.9442], ["O", 0.3599, 0.9409, 0.8693], ["N", 0.507, 0.2799, 0.9078], ["Al", 0.6788, 0.3587, 0.6935], ["O", 0.5227, 0.2932, 0.7824], ["O", 0.9816, 0.2417, 0.6701], ["Mg", 0.3344, 0.0035, 0.6354], ["Mg", 0.8198, 0.8189, 0.859], ["Al", 0.3063, 0.9467, 0.7319], ["Mg", 0.8114, 0.6569, 0.6867], ["Mg", 0.0683, 0.5189, 0.7339], ["Mg", 0.3381, 0.4954, 0.941], ["O", 0.3776, 0.4035, 0.7963], ["Al", 0.4509, 0.866, 0.779], ["O", 0.457, 0.5025, 0.7384], ["O", 0.7159, 0.6231, 0.8788], ["N", 0.8341, 0.7186, 0.725], ["Mg", 0.6605, 0.178, 0.6369], ["O", 0.1393, 0.6493, 0.8716], ["Mg", 0.7284, 0.0179, 0.7496], ["O", 0.6734, 0.3474, 0.6223], ["N", 0.299, 0.8492, 0.7622], ["Mg", 0.6907, 0.4459, 0.8977], ["N", 0.1768, 0.366, 0.627], ["O", 0.8454, 0.4764, 0.9197], ["O", 0.9835, 0.4729, 0.6367], ["O", 0.5336, 0.1429, 0.8373], ["N", 0.08, 0.2025, 0.82], ["Mg", 0.014, 0.3075, 0.7951], ["Mg", 0.6427, 0.0714, 0.8169], ["O", 0.3901, 0.1366, 0.7339], ["N", 0.6897, 0.6073, 0.7755], ["Al", 0.0005, 0.7976, 0.7437], ["O", 0.6785, 0.3457, 0.9641], ["Mg", 0.8609, 0.2379, 0.7], ["Mg", 0.0176, 0.833, 0.9429], ["N", 0.7815, 0.1175, 0.8482], ["Mg", 0.3714, 0.3011, 0.7579], ["Mg", 0.0021, 0.8256, 0.6393], ["N", 0.0003, 0.8801, 0.7784], ["Mg", 0.1804, 0.1869, 0.6458], ["O", 0.1539, 0.5831, 0.6948], ["O", 0.6474, 0.8188, 0.735], ["Mg", 0.1439, 0.0725, 0.8375], ["O", 0.4923, 0.5169, 0.6248], ["Mg", 0.8549, 0.3246, 0.8478], ["O", 0.66, 0.835, 0.9596], ["Mg", 0.8376, 0.9867, 0.6477], ["Al", 0.0139, 0.1826, 0.7382], ["O", 0.1368, 0.7079, 0.8124], ["Al", 0.7497, 0.5517, 0.848], ["O", 0.8614, 0.4143, 0.6893], ["O", 0.9965, 0.5044, 0.9664], ["O", 0.1654, 0.1855, 0.75], ["O", 0.335, 0.6574, 0.9615], ["Mg", 0.3092, 0.9728, 0.9417], ["Al", 0.9965, 0.3158, 0.6374], ["Al", 0.853, 0.7304, 0.7931], ["N", 0.3788, 0.486, 0.8987], ["O", 0.7782, 0.8155, 0.6753], ["O", 0.171, 0.3234, 0.9615], ["O", 0.6811, 0.109, 0.7197], ["Al", 0.3788, 0.9752, 0.8344], ["O", 0.3649, 0.5501, 0.6751], ["O", 0.2693, 0.0225, 0.8169], ["Mg", 0.8195, 0.0066, 0.9417], ["Mg", 0.4955, 0.3193, 0.9484], ["Mg", 0.5058, 0.8535, 0.938], ["O", 0.1289, 0.5152, 0.9212], ["O", 0.1957, 0.1966, 0.9139], ["O", 0.5935, 0.4453, 0.8307]]}, "structure_after_r2scan": {"lattice_angstrom": [[9.567, 5.524, 0.0], [-9.567, 5.524, 0.0], [0.0, 0.0, 47.87]], "sites_fractional": [["Ga", 0.0034, 0.5027, 0.585], ["Ga", 0.168, 0.8375, 0.5861], ["Ga", 0.0059, 0.0064, 0.5909], ["Ga", 0.1721, 0.3368, 0.5873], ["Ga", 0.338, 0.6725, 0.5854], ["Ga", 0.3333, 0.1707, 0.5893], ["Ga", 0.5002, 0.5037, 0.5846], ["Ga", 0.6704, 0.8376, 0.5846], ["Ga", 0.4986, 0.0018, 0.585], ["Ga", 0.6664, 0.336, 0.5836], ["Ga", 0.8335, 0.6733, 0.5842], ["Ga", 0.831, 0.1647, 0.5843], ["N", 0.1688, 0.6679, 0.5736], ["N", 0.333, 0.0039, 0.5722], ["N", 0.1679, 0.1705, 0.5733], ["N", 0.3344, 0.5047, 0.5724], ["N", 0.5025, 0.8354, 0.5716], ["N", 0.5005, 0.3379, 0.5723], ["N", 0.6657, 0.6693, 0.5718], ["N", 0.8375, 0.0022, 0.5728], ["N", 0.6678, 0.1697, 0.5716], ["N", 0.8385, 0.505, 0.573], ["N", 0.0016, 0.8382, 0.5728], ["N", 0.0013, 0.3358, 0.5735], ["Ga", 0.1673, 0.6676, 0.5319], ["Ga", 0.3332, 0.0014, 0.5322], ["Ga", 0.1666, 0.1662, 0.533], ["Ga", 0.333, 0.5001, 0.5318], ["Ga", 0.5005, 0.8338, 0.5314], ["Ga", 0.4983, 0.3327, 0.5319], ["Ga", 0.6661, 0.6669, 0.5313], ["Ga", 0.8353, 0.0, 0.5322], ["Ga", 0.6664, 0.1663, 0.5313], ["Ga", 0.8343, 0.5009, 0.5316], ["Ga", 0.001, 0.8357, 0.5324], ["Ga", 0.0009, 0.3335, 0.532], ["N", 0.0, 0.5, 0.5185], ["N", 0.1667, 0.8333, 0.5185], ["N", 0.0, 0.0, 0.5185], ["N", 0.1667, 0.3333, 0.5185], ["N", 0.3333, 0.6667, 0.5185], ["N", 0.3333, 0.1667, 0.5185], ["N", 0.5, 0.5, 0.5185], ["N", 0.6667, 0.8333, 0.5185], ["N", 0.5, 0.0, 0.5185], ["N", 0.6667, 0.3333, 0.5185], ["N", 0.8333, 0.6667, 0.5185], ["N", 0.8333, 0.1667, 0.5185], ["Ga", 0.0, 0.5, 0.4776], ["Ga", 0.1667, 0.8333, 0.4776], ["Ga", 0.0, 0.0, 0.4776], ["Ga", 0.1667, 0.3333, 0.4776], ["Ga", 0.3333, 0.6667, 0.4776], ["Ga", 0.3333, 0.1667, 0.4776], ["Ga", 0.5, 0.5, 0.4776], ["Ga", 0.6667, 0.8333, 0.4776], ["Ga", 0.5, 0.0, 0.4776], ["Ga", 0.6667, 0.3333, 0.4776], ["Ga", 0.8333, 0.6667, 0.4776], ["Ga", 0.8333, 0.1667, 0.4776], ["N", 0.1667, 0.6667, 0.4642], ["N", 0.3333, 1.0, 0.4642], ["N", 0.1667, 0.1667, 0.4642], ["N", 0.3333, 0.5, 0.4642], ["N", 0.5, 0.8333, 0.4642], ["N", 0.5, 0.3333, 0.4642], ["N", 0.6667, 0.6667, 0.4642], ["N", 0.8333, 1.0, 0.4642], ["N", 0.6667, 0.1667, 0.4642], ["N", 0.8333, 0.5, 0.4642], ["N", 0.0, 0.8333, 0.4642], ["N", 1.0, 0.3333, 0.4642], ["Ga", 0.1667, 0.6667, 0.4234], ["Ga", 0.3333, 1.0, 0.4234], ["Ga", 0.1667, 0.1667, 0.4234], ["Ga", 0.3333, 0.5, 0.4234], ["Ga", 0.5, 0.8333, 0.4234], ["Ga", 0.5, 0.3333, 0.4234], ["Ga", 0.6667, 0.6667, 0.4234], ["Ga", 0.8333, 1.0, 0.4234], ["Ga", 0.6667, 0.1667, 0.4234], ["Ga", 0.8333, 0.5, 0.4234], ["Ga", 0.0, 0.8333, 0.4234], ["Ga", 1.0, 0.3333, 0.4234], ["N", 0.0, 0.5, 0.41], ["N", 0.1667, 0.8333, 0.41], ["N", 0.0, 0.0, 0.41], ["N", 0.1667, 0.3333, 0.41], ["N", 0.3333, 0.6667, 0.41], ["N", 0.3333, 0.1667, 0.41], ["N", 0.5, 0.5, 0.41], ["N", 0.6667, 0.8333, 0.41], ["N", 0.5, 0.0, 0.41], ["N", 0.6667, 0.3333, 0.41], ["N", 0.8333, 0.6667, 0.41], ["N", 0.8333, 0.1667, 0.41], ["Ga", 0.0, 0.5, 0.3691], ["Ga", 0.1667, 0.8333, 0.3691], ["Ga", 0.0, 0.0, 0.3691], ["Ga", 0.1667, 0.3333, 0.3691], ["Ga", 0.3333, 0.6667, 0.3691], ["Ga", 0.3333, 0.1667, 0.3691], ["Ga", 0.5, 0.5, 0.3691], ["Ga", 0.6667, 0.8333, 0.3691], ["Ga", 0.5, 0.0, 0.3691], ["Ga", 0.6667, 0.3333, 0.3691], ["Ga", 0.8333, 0.6667, 0.3691], ["Ga", 0.8333, 0.1667, 0.3691], ["N", 0.1667, 0.6667, 0.3557], ["N", 0.3333, 1.0, 0.3557], ["N", 0.1667, 0.1667, 0.3557], ["N", 0.3333, 0.5, 0.3557], ["N", 0.5, 0.8333, 0.3557], ["N", 0.5, 0.3333, 0.3557], ["N", 0.6667, 0.6667, 0.3557], ["N", 0.8333, 1.0, 0.3557], ["N", 0.6667, 0.1667, 0.3557], ["N", 0.8333, 0.5, 0.3557], ["N", 0.0, 0.8333, 0.3557], ["N", 1.0, 0.3333, 0.3557], ["H", 0.3333, 1.0, 0.3344], ["H", 0.1667, 0.1667, 0.3344], ["H", 0.3333, 0.5, 0.3344], ["H", 0.5, 0.8333, 0.3344], ["H", 0.6667, 0.6667, 0.3344], ["H", 0.6667, 0.1667, 0.3344], ["H", 0.8333, 0.5, 0.3344], ["H", 0.0, 0.8333, 0.3344], ["H", 1.0, 0.3333, 0.3344], ["Ga", 0.0033, 0.4989, 0.0047], ["Ga", 0.1644, 0.8225, 0.999], ["Ga", 0.9929, 0.9934, 0.9971], ["Ga", 0.167, 0.3299, 0.0014], ["Ga", 0.3331, 0.6619, 0.0007], ["Ga", 0.3267, 0.1572, 0.0017], ["Ga", 0.4951, 0.493, 0.9985], ["Ga", 0.6644, 0.8352, 0.9995], ["Ga", 0.497, 0.9986, 0.9984], ["Ga", 0.6638, 0.3286, 0.0035], ["Ga", 0.8359, 0.6676, 0.0024], ["Ga", 0.8329, 0.1663, 0.996], ["N", 0.1701, 0.663, 0.0155], ["N", 0.3311, 0.9938, 0.0133], ["N", 0.1613, 0.1602, 0.0133], ["N", 0.3326, 0.4962, 0.014], ["N", 0.498, 0.8328, 0.0125], ["N", 0.4949, 0.3265, 0.0139], ["N", 0.6658, 0.6663, 0.0124], ["N", 0.8312, 0.9993, 0.0124], ["N", 0.6652, 0.1615, 0.0131], ["N", 0.832, 0.4987, 0.0146], ["N", 0.001, 0.833, 0.0134], ["N", 0.9991, 0.328, 0.0137], ["Ga", 0.1682, 0.6675, 0.0552], ["Ga", 0.3335, 0.9988, 0.0539], ["Ga", 0.1652, 0.1652, 0.0541], ["Ga", 0.3332, 0.4997, 0.0544], ["Ga", 0.4999, 0.8339, 0.0538], ["Ga", 0.4987, 0.3327, 0.0545], ["Ga", 0.6661, 0.667, 0.0538], ["Ga", 0.8337, 0.0005, 0.0532], ["Ga", 0.6668, 0.1646, 0.0539], ["Ga", 0.8331, 0.5003, 0.0553], ["Ga", 0.0011, 0.8347, 0.054], ["Ga", 0.9994, 0.331, 0.0543], ["N", 0.0, 0.5, 0.0676], ["N", 0.1667, 0.8333, 0.0676], ["N", 0.0, 0.0, 0.0676], ["N", 0.1667, 0.3333, 0.0676], ["N", 0.3333, 0.6667, 0.0676], ["N", 0.3333, 0.1667, 0.0676], ["N", 0.5, 0.5, 0.0676], ["N", 0.6667, 0.8333, 0.0676], ["N", 0.5, 0.0, 0.0676], ["N", 0.6667, 0.3333, 0.0676], ["N", 0.8333, 0.6667, 0.0676], ["N", 0.8333, 0.1667, 0.0676], ["Ga", 0.0, 0.5, 0.1085], ["Ga", 0.1667, 0.8333, 0.1085], ["Ga", 0.0, 0.0, 0.1085], ["Ga", 0.1667, 0.3333, 0.1085], ["Ga", 0.3333, 0.6667, 0.1085], ["Ga", 0.3333, 0.1667, 0.1085], ["Ga", 0.5, 0.5, 0.1085], ["Ga", 0.6667, 0.8333, 0.1085], ["Ga", 0.5, 0.0, 0.1085], ["Ga", 0.6667, 0.3333, 0.1085], ["Ga", 0.8333, 0.6667, 0.1085], ["Ga", 0.8333, 0.1667, 0.1085], ["N", 0.1667, 0.6667, 0.1219], ["N", 0.3333, 1.0, 0.1219], ["N", 0.1667, 0.1667, 0.1219], ["N", 0.3333, 0.5, 0.1219], ["N", 0.5, 0.8333, 0.1219], ["N", 0.5, 0.3333, 0.1219], ["N", 0.6667, 0.6667, 0.1219], ["N", 0.8333, 1.0, 0.1219], ["N", 0.6667, 0.1667, 0.1219], ["N", 0.8333, 0.5, 0.1219], ["N", 0.0, 0.8333, 0.1219], ["N", 1.0, 0.3333, 0.1219], ["Ga", 0.1667, 0.6667, 0.1628], ["Ga", 0.3333, 1.0, 0.1628], ["Ga", 0.1667, 0.1667, 0.1628], ["Ga", 0.3333, 0.5, 0.1628], ["Ga", 0.5, 0.8333, 0.1628], ["Ga", 0.5, 0.3333, 0.1628], ["Ga", 0.6667, 0.6667, 0.1628], ["Ga", 0.8333, 1.0, 0.1628], ["Ga", 0.6667, 0.1667, 0.1628], ["Ga", 0.8333, 0.5, 0.1628], ["Ga", 0.0, 0.8333, 0.1628], ["Ga", 1.0, 0.3333, 0.1628], ["N", 0.0, 0.5, 0.1761], ["N", 0.1667, 0.8333, 0.1761], ["N", 0.0, 0.0, 0.1761], ["N", 0.1667, 0.3333, 0.1761], ["N", 0.3333, 0.6667, 0.1761], ["N", 0.3333, 0.1667, 0.1761], ["N", 0.5, 0.5, 0.1761], ["N", 0.6667, 0.8333, 0.1761], ["N", 0.5, 0.0, 0.1761], ["N", 0.6667, 0.3333, 0.1761], ["N", 0.8333, 0.6667, 0.1761], ["N", 0.8333, 0.1667, 0.1761], ["Ga", 0.0, 0.5, 0.217], ["Ga", 0.1667, 0.8333, 0.217], ["Ga", 0.0, 0.0, 0.217], ["Ga", 0.1667, 0.3333, 0.217], ["Ga", 0.3333, 0.6667, 0.217], ["Ga", 0.3333, 0.1667, 0.217], ["Ga", 0.5, 0.5, 0.217], ["Ga", 0.6667, 0.8333, 0.217], ["Ga", 0.5, 0.0, 0.217], ["Ga", 0.6667, 0.3333, 0.217], ["Ga", 0.8333, 0.6667, 0.217], ["Ga", 0.8333, 0.1667, 0.217], ["N", 0.1667, 0.6667, 0.2304], ["N", 0.3333, 1.0, 0.2304], ["N", 0.1667, 0.1667, 0.2304], ["N", 0.3333, 0.5, 0.2304], ["N", 0.5, 0.8333, 0.2304], ["N", 0.5, 0.3333, 0.2304], ["N", 0.6667, 0.6667, 0.2304], ["N", 0.8333, 1.0, 0.2304], ["N", 0.6667, 0.1667, 0.2304], ["N", 0.8333, 0.5, 0.2304], ["N", 0.0, 0.8333, 0.2304], ["N", 1.0, 0.3333, 0.2304], ["H", 0.3333, 1.0, 0.2517], ["H", 0.1667, 0.1667, 0.2517], ["H", 0.3333, 0.5, 0.2517], ["H", 0.5, 0.8333, 0.2517], ["H", 0.6667, 0.6667, 0.2517], ["H", 0.6667, 0.1667, 0.2517], ["H", 0.8333, 0.5, 0.2517], ["H", 0.0, 0.8333, 0.2517], ["H", 1.0, 0.3333, 0.2517], ["N", 0.9763, 0.0041, 0.8683], ["O", 0.9636, 0.666, 0.6655], ["Al", 0.6785, 0.9582, 0.8716], ["Al", 0.0148, 0.5447, 0.6717], ["Al", 0.7881, 0.8439, 0.7124], ["O", 0.833, 0.173, 0.6236], ["N", 0.9543, 0.5954, 0.7575], ["Al", 0.5695, 0.6573, 0.7563], ["O", 0.0209, 0.3376, 0.8694], ["Al", 0.7706, 0.5454, 0.7455], ["Mg", 0.4513, 0.1395, 0.8754], ["O", 0.3702, 0.6823, 0.6253], ["Mg", 0.3094, 0.5255, 0.7876], ["O", 0.1682, 0.834, 0.6241], ["Al", 0.1434, 0.5826, 0.8363], ["N", 0.1401, 0.8974, 0.9066], ["O", 0.4448, 0.8722, 0.8173], ["O", 0.8092, 0.4433, 0.8645], ["O", 0.3755, 0.9028, 0.7013], ["Al", 0.2238, 0.8082, 0.89], ["O", 0.6762, 0.3759, 0.7297], ["Al", 0.4713, 0.7237, 0.8254], ["Al", 0.5598, 0.4489, 0.7949], ["Mg", 0.8171, 0.5093, 0.6393], ["N", 0.995, 0.9948, 0.957], ["O", 0.3197, 0.7904, 0.9181], ["Al", 0.5173, 0.8504, 0.636], ["N", 0.3102, 0.2086, 0.8601], ["Mg", 0.1628, 0.3751, 0.6895], ["N", 0.2973, 0.5585, 0.8341], ["N", 0.0071, 0.0048, 0.6299], ["N", 0.4957, 0.4874, 0.9599], ["N", 0.4894, 0.7111, 0.785], ["Mg", 0.3593, 0.7184, 0.6894], ["O", 0.9094, 0.137, 0.7688], ["Mg", 0.9747, 0.4856, 0.8921], ["O", 0.5999, 0.032, 0.7753], ["Mg", 0.2134, 0.1093, 0.7147], ["Mg", 0.0383, 0.067, 0.7839], ["N", 0.835, 0.1782, 0.9569], ["O", 0.6635, 0.8363, 0.6243], ["Al", 0.5508, 0.0178, 0.6927], ["O", 0.1255, 0.4766, 0.7723], ["Al", 0.195, 0.6655, 0.9442], ["Mg", 0.2709, 0.3536, 0.8339], ["O", 0.5996, 0.181, 0.6755], ["N", 0.3438, 0.1786, 0.6281], ["Al", 0.3399, 0.5162, 0.6381], ["O", 0.0304, 0.3251, 0.7224], ["O", 0.8362, 0.653, 0.9612], ["Al", 0.9666, 0.1564, 0.8526], ["O", 0.2577, 0.2608, 0.6878], ["O", 0.5502, 0.8796, 0.6721], ["Mg", 0.1756, 0.8618, 0.7897], ["N", 0.61, 0.7901, 0.8533], ["O", 0.9745, 0.4341, 0.8168], ["Mg", 0.5334, 0.6147, 0.8768], ["Mg", 0.4367, 0.2249, 0.8214], ["Al", 0.8406, 0.4946, 0.9543], ["O", 0.8967, 0.0271, 0.7179], ["Mg", 0.2147, 0.4922, 0.8844], ["N", 0.1621, 0.7964, 0.9612], ["O", 0.3115, 0.1487, 0.962], ["O", 0.6658, 0.9582, 0.9083], ["Mg", 0.5123, 0.349, 0.6406], ["Mg", 0.6614, 0.6702, 0.6438], ["O", 0.8461, 0.6973, 0.829], ["O", 0.4971, 0.0089, 0.9584], ["Al", 0.0365, 0.5597, 0.7873], ["O", 0.1334, 0.9058, 0.7214], ["N", 0.6313, 0.4721, 0.6737], ["Al", 0.1166, 0.0342, 0.8921], ["O", 0.8158, 0.6687, 0.6225], ["Mg", 0.5719, 0.1877, 0.7519], ["Mg", 0.4512, 0.4477, 0.6969], ["Mg", 0.6649, 0.6612, 0.9529], ["N", 0.5032, 0.994, 0.6236], ["Al", 0.1588, 0.1564, 0.9497], ["Al", 0.3577, 0.3034, 0.8943], ["Mg", 0.0134, 0.3502, 0.9469], ["Mg", 0.6651, 0.1773, 0.9433], ["O", 0.3552, 0.9317, 0.8689], ["N", 0.5028, 0.2673, 0.9082], ["Al", 0.6755, 0.3523, 0.6927], ["O", 0.5224, 0.2837, 0.7815], ["O", 0.9804, 0.2389, 0.6697], ["Mg", 0.3338, 0.999, 0.636], ["Mg", 0.8148, 0.8085, 0.8585], ["Al", 0.3027, 0.9375, 0.731], ["Mg", 0.8102, 0.6499, 0.6867], ["Mg", 0.0707, 0.5142, 0.7339], ["Mg", 0.3357, 0.4903, 0.9409], ["O", 0.3751, 0.3908, 0.796], ["Al", 0.448, 0.8549, 0.7782], ["O", 0.4543, 0.4939, 0.7379], ["O", 0.7099, 0.611, 0.8786], ["N", 0.8305, 0.7101, 0.725], ["Mg", 0.6599, 0.1741, 0.6367], ["O", 0.1357, 0.6399, 0.8712], ["Mg", 0.7252, 0.009, 0.7488], ["O", 0.6722, 0.343, 0.6221], ["N", 0.2977, 0.84, 0.761], ["Mg", 0.6864, 0.4348, 0.8974], ["N", 0.1763, 0.3617, 0.6269], ["O", 0.8413, 0.4654, 0.9196], ["O", 0.985, 0.4703, 0.6352], ["O", 0.5311, 0.1322, 0.8368], ["N", 0.0771, 0.1916, 0.8199], ["Mg", 0.0096, 0.2959, 0.7952], ["Mg", 0.6398, 0.0597, 0.8161], ["O", 0.3864, 0.1276, 0.7329], ["N", 0.688, 0.5982, 0.7751], ["Al", 0.9976, 0.7873, 0.7433], ["O", 0.677, 0.3434, 0.9643], ["Mg", 0.8578, 0.2331, 0.6994], ["Mg", 0.0171, 0.8285, 0.9431], ["N", 0.7781, 0.1057, 0.8477], ["Mg", 0.3697, 0.292, 0.7572], ["Mg", 0.0002, 0.8212, 0.6392], ["N", 0.9982, 0.8692, 0.7781], ["Mg", 0.1794, 0.1821, 0.6456], ["O", 0.1524, 0.5742, 0.6939], ["O", 0.6441, 0.81, 0.7345], ["Mg", 0.1421, 0.0625, 0.8376], ["O", 0.4911, 0.5125, 0.6245], ["Mg", 0.8488, 0.3127, 0.8474], ["O", 0.658, 0.83, 0.9596], ["Mg", 0.8362, 0.9803, 0.6481], ["Al", 0.0103, 0.175, 0.738], ["O", 0.1325, 0.6949, 0.8116], ["Al", 0.7461, 0.5414, 0.8478], ["O", 0.8572, 0.4069, 0.6868], ["O", 0.9956, 0.5017, 0.9662], ["O", 0.1622, 0.1778, 0.7495], ["O", 0.3313, 0.6511, 0.9617], ["Mg", 0.3087, 0.969, 0.9409], ["Al", 0.9955, 0.3111, 0.6369], ["Al", 0.8494, 0.7228, 0.7932], ["N", 0.3756, 0.4762, 0.8989], ["O", 0.778, 0.809, 0.6751], ["O", 0.1684, 0.318, 0.9614], ["O", 0.6775, 0.1024, 0.7191], ["Al", 0.3768, 0.9651, 0.834], ["O", 0.3657, 0.5451, 0.6748], ["O", 0.2659, 0.0112, 0.8167], ["Mg", 0.8164, 0.0017, 0.9412], ["Mg", 0.4928, 0.315, 0.9484], ["Mg", 0.5044, 0.8495, 0.9374], ["O", 0.1267, 0.5096, 0.921], ["O", 0.1928, 0.1855, 0.9137], ["O", 0.5921, 0.4349, 0.83]]}, "definitions": "The barrier for holes is the channel's valence edge less the insulator's, and that for electrons is the insulator's conduction edge less the channel's. By our own rule, the glass's valence edge passes over one filled level for every 20 anions, which in oxides usually puts it 0.2 to 0.7 eV under the highest, and with nitrogen can put it further. Its conduction edge passes over up to as many empty levels that are spread over fewer than ten atoms.", "run_times": ["r²SCAN and HSE06 on the channel's crystal (4 atoms): 11 s on 16 vCPUs (Intel Xeon).", "melt, quench and vibrations of the glass with PET-MAD, 6 runs (133 atoms): 1,603 to 4,838 s each on 4 vCPUs (AMD EPYC, Intel Xeon).", "r²SCAN relaxation of the glass in the DFT code, 6 runs (133 atoms): 153 to 515 s each on 16 vCPUs (Intel Xeon).", "levels of the glass in the DFT code, once with HSE06 and twice with dielectric-dependent PBE0, 6 runs (133 atoms): 308 to 2,222 s each on 16 vCPUs (Intel Xeon).", "melt and quench of the insulator on the channel with PET-MAD, 10 runs (319 atoms): 1,259 to 1,819 s each on 16 vCPUs (AMD EPYC, Intel Xeon).", "r²SCAN relaxation of the stack in the DFT code, 10 runs (409 atoms): 436 to 784 s each on 16 vCPUs (Intel Xeon)."]}